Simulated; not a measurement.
{"formula": "Co5Ga3", "space_group": "Cmmm", "property": "orbital make-up of the electronic states", "method": {"name": "r²SCAN, with Löwdin's projections of the states", "program": "our DFT code", "known_error": "In our tests on 61 crystals, our DFT code and VASP agreed within 0.05 eV on a centre and 1 point on a share nine times in ten, but another choice of orbitals often changes a share by 10 to 60% of itself, and typically moves a centre by 0.1 eV, or by 0.3 for an early metal's d and 0.7 for a metal's p."}, "notes": ["Our DFT code projects the states on free atoms' orbitals, made orthogonal by Löwdin's method, and our own script averages over energy, so counts and shares are approximate.", "A shell's centre is the mean energy of the middle 80% of its filled states, over all its element's atoms, and its marks are the means around their 10% and 90% points. Its count includes its share of the bonds, so a formally empty shell has one too.", "Energies are from the Fermi level, and states are counted down to −12 eV, or −17 for Ga 4s and Ga 4p. A shell may have gaps between its marks, so its centre is a mean and needn't be a level. Weight in a distant band can pull a mark far out, and the centre too.", "Densities of states are of both spins, and are converged to about 5%, except beside narrow peaks and in dips. Those at the Fermi level are averaged over about 0.1 eV, so beside a steep edge they take in its tail.", "The rest of the states lies in shells that aren't named, such as most elements' outer s, or in no orbital, as between the atoms. Most metals' empty p shells aren't projected on, so their neighbours' counts and shares take in part of that weight.", "The remaining notes are on the crystal's structure and ground state.", "r²SCAN puts the magnetic metals Cr, Fe and Co too low in energy beside many of their compounds, so one that has been made can seem unstable, most of all where that element is among its competing phases.", "r²SCAN can give a metal moments that are too large, or that the real one lacks, and can choose the wrong order."], "structure": {"cell": {"a": 5.695, "b": 8.074, "c": 4.028}, "sites": [["Co", "2a", 0, 0, 0], ["Co", "4e", 0.25, 0.25, 0], ["Co", "4h", 0.2449, 0, 0.5], ["Ga", "2b", 0.5, 0, 0], ["Ga", "4j", 0, 0.2472, 0.5]], "relaxed_in": "r²SCAN", "starting_structure": "a calculated one from the Alexandria database"}, "values": {"filled_shells": {"Co 3d": {"electrons_per_atom": 7.9, "centre_eV": -2.25, "lower_mark_eV": -4.6, "upper_mark_eV": -0.6}, "Ga 4s": {"electrons_per_atom": 1.1, "centre_eV": -7.68, "lower_mark_eV": -10.6, "upper_mark_eV": -3.9}, "Ga 4p": {"electrons_per_atom": 2.5, "centre_eV": -4.4, "lower_mark_eV": -8.6, "upper_mark_eV": -1.5}}, "states_at_the_fermi_level_per_eV_per_atom": 0.27, "mean_states_per_eV_per_atom_in_ranges_from_the_fermi_level": {"−1.5 to 0 eV": 1.19, "−0.3 to 0 eV": 0.51, "0 to 0.3 eV": 0.29, "0 to 1.5 eV": 0.57}, "shares_at_the_fermi_level_percent": {"Co 3d": 65, "Ga 4p": 22, "Ga 4s": 4, "the rest": 9}, "states_at_the_fermi_level_per_eV_per_atom_of_its_element": {"Co 3d": 0.28, "Ga 4s": 0.027, "Ga 4p": 0.16}}, "ground_state": {"method": "r²SCAN", "program": "our DFT code", "energy_above_hull_meV_per_atom": 4, "magnetic_order": "ferromagnetic"}, "notes_on_the_results": {"notes": ["Within 1.5 eV of the Fermi level the density of states, per eV and atom and averaged over about 0.1 eV, is highest (1.61) at −0.65 eV. Within 1.5 eV of the Fermi level it is lowest (0.24) at +0.05 eV."]}, "run_times": {"this_property": ["Our DFT code, r²SCAN single point with density of states (8 atoms, 576 k-points, 3,136-point k-mesh for the density of states, spin-polarised): 45 s on 16 vCPUs (AMD EPYC)."]}}